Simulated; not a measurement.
{"formula": "V2RuIr", "space_group": "P2_1/m", "property": "magnetic ordering temperature, exchange couplings and magnons", "method": {"name": "r²SCAN linear response, with a classical Monte Carlo", "program": "The DFT code and UppASD 6.0.2"}, "notes": ["The spins are turned slightly, with all the electrons free to relax, and the energy is mapped on E = −Σ J e·e over pairs of unit vectors, so a positive J favours parallel spins.", "The model leaves out anisotropy, which can hold a collinear order against a small gain.", "The Curie–Weiss temperature is much rougher than an ordering temperature, and can have the wrong sign where couplings compete.", "A coupling's neighbours are the number of such pairs that an atom of its first site has, on average.", "An element's sites are numbered as they come in the structure.", "The values leave out spin–orbit coupling.", "The remaining notes are on the crystal's structure and ground state.", "r²SCAN can give a metal moments that are too large, or that the real one lacks, and can choose the wrong order."], "caution": "Some of these results are doubtful; see the notes after them.", "values": {"curie_temperature_K": null, "mean_field_temperature_K": null, "curie_weiss_temperature_K": 53, "model_keeps_the_order": false, "magnon_bandwidth_meV": null, "mean_spins_with_what_they_induce_μB": {"V1": 0.57}, "chief_couplings": [{"pair": "V1–V1", "distance_Å": 2.54, "neighbours": 2, "J_meV": 2.77}, {"pair": "V1–V1", "distance_Å": 4.1, "neighbours": 2, "J_meV": -1.1}, {"pair": "V1–V1", "distance_Å": 4.65, "neighbours": 2, "J_meV": -0.66}, {"pair": "V1–V1", "distance_Å": 5.18, "neighbours": 4, "J_meV": 1.85}, {"pair": "V1–V1", "distance_Å": 6.33, "neighbours": 2, "J_meV": -2.17}, {"pair": "V1–V1", "distance_Å": 6.73, "neighbours": 2, "J_meV": 0.97}, {"pair": "V1–V1", "distance_Å": 6.73, "neighbours": 2, "J_meV": 0.04}, {"pair": "V1–V1", "distance_Å": 8.21, "neighbours": 2, "J_meV": 1.66}]}, "structure": {"cell": {"a": 5.171, "b": 4.105, "c": 5.18, "beta": 98.83}, "sites": [["V", "2e", 0.0929, 0.25, 0.4034], ["V", "2e", 0.6484, 0.25, 0.8288], ["Ru", "2e", 0.6005, 0.25, 0.3459], ["Ir", "2e", 0.1575, 0.25, 0.9088]], "relaxed_in": "r²SCAN", "starting_structure": "a calculated one from the Alexandria database"}, "ground_state": {"method": "r²SCAN", "program": "dft", "energy_above_hull_meV_per_atom": 19, "magnetic_order": "ferromagnetic", "kind_of_order_is_decided_in_this_method": false}, "notes_on_the_results": {"notes": ["In this calculation it is a metal.", "All of one atom's couplings add up to: V1 +13.8 meV. The model fades them out between 12 and 24 Å, and each sum is of the faded ones, though the chief couplings are given whole. Couplings that aren't listed change these sums markedly.", "Cooled in UppASD, the model ends in a spiral with a period of about 11 Å, 0.29 meV per spin below this order. That gain is 4.1% of the cooled state's energy. In that state the V1–V1 pairs at 6.33 Å that are parallel in this order have a mean cosine of −0.96, and the V1–V1 pairs at 8.21 Å that are parallel in this order have a mean cosine of −0.14.", "In a classical Monte Carlo (UppASD) the cooled state orders at 34 K, against 55 K in mean field. Since that state isn't the collinear order that was calculated, neither of its temperatures is given as a value. Couplings from small turns may not hold so far from the calculated order, so they suggest only that turning some spins would lower it. Moments this small change their size as they turn, which the model leaves out, so the temperatures may be wrong by a factor of two or more.", "The response is on a k-mesh of 896 points, with a smearing of 0.1 eV.", "A metal's distant couplings converge slowly. In our test on 142 metals of up to 16 atoms, by the force theorem, a k-mesh 1.5 times as fine, with the couplings faded out by 36 Å, changed the mean-field temperature by a median 1%. It changed those stiffnesses and magnon speeds that we would give as values by a median 3%, and one in ten by over 14%, and it reversed the order's stability against small turns in 9 of the metals.", "The remaining notes are on the crystal's structure and ground state.", "The magnetic order is undecided, since the lowest states are too close to rank with confidence."]}, "run_times": {"this_property": ["r²SCAN single point (8 atoms, 128 k-points, spin-polarised, light settings): 18 s on 4 vCPUs (Intel Xeon).", "r²SCAN single point with exchange couplings (8 atoms, 896 k-points, spin-polarised): 14 min on 16 vCPUs (Intel Xeon).", "UppASD, classical Heisenberg Monte Carlo temperature scan with the model's ground state (2 spins and 1,086 couplings per cell, supercells of some thousands of spins): 10 min on 2 vCPUs (AMD EPYC).", "Together these used 4.1 vCPU-hours."]}}